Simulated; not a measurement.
{"property": "XPS core-level shifts at a defect", "host": "rutile GeO₂", "formula": "GeO2", "space_group": "P4_2/mnm", "defect": "Au on a site of Ge", "symbol": "Au_Ge(+1)", "charge": 1, "series": ["Core-level shifts of the host's atoms around a guest on a site of Ge in rutile GeO₂"], "method": "Every value is calculated by DFT, and not measured, in the plane-wave PAW program VASP 6.6.1. The cell has 144 sites, on a lattice from r²SCAN in our DFT code, with one mean-value k-point, a cutoff of 410 eV, a finer grid for the density than usual and the PAW files Au, Ge_d_GW and O. The start is the lowest state of this charge in an earlier search of many sites, shapes and spins, in r²SCAN and HSE06. Its relaxation is in the meta-GGA r²SCAN, as a closed shell. That state's bonds, charges and core levels are used to choose at most three atoms, within 5.5 Å of the defect. On that structure, r²SCAN, the screened hybrid HSE06 and the GGA PBEsol give each one's binding energy as the difference of two total energies (ΔSCF), without and with a whole core hole. Its electron leaves the cell, the valence electrons relax, and the atoms and the other core electrons are held. The hole has no spin, and there is no spin–orbit coupling. Such an energy holds a constant of the PAW file, so only its shift is given, from a reference in the same supercell. Our own code aligns each cell with the perfect one by its far atoms' core levels, and takes out the potential of a charged defect's images, as Kumagai and Oba's point charges (Phys. Rev. B 89, 195205) in the crystal's calculated static permittivity. Bader charges are from critic2, with the smooth valence density summed in the whole density's basins, so they can differ from all-electron ones. The warm-ups start from neutral atoms' density, which in a charged cell draws a harmless warning from VASP's mixer (BRMIX).", "definitions": "A positive shift is to a higher binding energy. It's that between two peaks of one sample, with one Fermi level, in the limit of few defects. A defect that moves the Fermi level also moves all the peaks together, which isn't counted. A charged defect's own potential is counted, with no screening by free carriers or by a nearby defect of the other sign. The initial-state part is from the Kohn–Sham core level in the ground state, and the screening part is the rest, which is negative where the electrons screen the hole better than at the reference. The final state is the one that an SCF with a closed shell reached, and there are no satellites, widths or intensities. Few atoms lie beside a dilute defect, so a shift doesn't show that its peak could be seen. A small v is a vacancy.", "lab_check": "This method missed its lab check, whose mark was a mean miss of 25%. On 36 shifts of a host's atom with one or two known bonds changed, r²SCAN's mean miss was 0.63 eV, or 56% of the measured shifts' mean size (59% in HSE06 and 52% in PBEsol). Of the 34 that were measured at 0.3 eV or more, it gave 33 the right sign and 1 almost no shift, but it gave the smaller shift of Si–H in silicon the wrong sign. All are lines of O, C, Si, Ge or As, so no metal's line was checked, and none was measured at a lone defect in a bulk crystal. They are of the same bond at a surface, at an interface or in a film, where its strain, screening and charge differ. Our shift was too large in 13 of the 14 where our defect was charged (mostly O–H), and too small in 15 of the 22 where it was neutral. On 6 shifts between two forms of a guest, mostly in heavily doped or implanted samples, r²SCAN's mean miss was 2.55 eV (89%), with every sign right. Most of that miss is from two shifts in SiO₂ between forms of opposite charge, which it made about 2.5 times too large.", "known_error": "In our tests in r²SCAN, a cell about twice as large moved 35 shifts at 16 charged defects by a mean 0.02 eV (1.5% of their mean size) and at most 0.08, and 12 shifts at 6 neutral ones by a mean 0.04 eV (6%) and at most 0.15, at a deep defect in silicon. A cutoff of 600 eV with harder PAW files for the light elements moved 20 shifts by a mean 0.01 eV (0.7%). Like atoms' core levels in the perfect cells differ by up to 0.04 eV, and mostly by under 0.01, so a shift of under 0.1 eV means little. Searching 47 defects again, with three times the random moves, found a state that was over 0.1 eV lower at 5 of their 154 stable charges (3%), all in oxides.", "notes": ["Au's own line isn't given, as this defect is the reference for Au's other forms in this crystal."], "lines": [{"line": "O 1s", "atom": "O6", "which": "the O whose bonds the defect changes most, or one of several such, which is on or near a site of its own, 2.0 Å from the nearest part of the defect", "neighbours_in_r²SCAN": "2 Ge at 1.88 to 1.93 Å and 1 Au at 1.97 Å", "Bader_charge_in_r²SCAN_e": -1.06, "against": "the line of O in the perfect crystal", "note": "With the hole the lowest empty level lies only 0.15 eV in PBEsol above the highest filled one, at this k-point, and the far atoms feel only part of the charge that they do of a hole in the perfect crystal (71% in PBEsol). So some charge may have fallen towards that hole, or another final state may lie close by, and this shift is less sure.", "shift_eV": {"r²SCAN": 0.54, "HSE06": 0.63, "PBEsol": 0.53}, "agreement_between_methods": "The three methods agree on the sign. They span 0.10 eV, or 18% of their mean size.", "parts_in_r²SCAN_eV": {"initial_state": 1.08, "screening": -0.54}, "alignment_and_images_included_in_r²SCAN_eV": 0.34, "reference_sites_in_r²SCAN": [{"neighbours": "3 Ge at 1.88 to 1.91 Å", "Bader_charge_e": -1.29}]}, {"line": "Ge 2p", "atom": "Ge17", "which": "of the Ge at and around the defect, the one with the largest initial-state shift, which is on or near a site of its own, 3.5 Å from the nearest part of the defect", "neighbours_in_r²SCAN": "6 O at 1.85 to 1.90 Å", "Bader_charge_in_r²SCAN_e": 2.59, "against": "the line of Ge in the perfect crystal", "shift_eV": {"r²SCAN": 0.29, "HSE06": 0.3, "PBEsol": 0.29}, "agreement_between_methods": "The three methods agree on the sign. They span 0.01 eV, or 3% of their mean size.", "parts_in_r²SCAN_eV": {"initial_state": 0.32, "screening": -0.03}, "alignment_and_images_included_in_r²SCAN_eV": 0.32, "reference_sites_in_r²SCAN": [{"neighbours": "6 O at 1.88 to 1.91 Å", "Bader_charge_e": 2.58}]}], "structure_in_r²SCAN": {"shape": "One Au lies on a 6-fold site of Ge, with 6 O at 1.96 to 1.97 Å.", "largest_force_eV_per_Å": 0.03, "nearest_and_most_shifted_atoms": {"columns": "atom, x, y and z (Å from the defect's middle), Bader charge (e), and initial-state shift (eV; Ge 2p and O 1s) from its own site in the perfect crystal, or for one of the defect's own atoms from its reference", "rows": ["Au1 0.000 0.000 0.000 +1.75 –", "O2 -1.383 1.383 0.000 -1.08 +1.12", "O3 1.384 -1.383 0.000 -1.08 +1.12", "O4 -0.874 -0.874 1.535 -1.06 +1.08", "O5 0.875 0.875 1.535 -1.06 +1.08", "O6 -0.874 -0.874 -1.535 -1.06 +1.08", "O7 0.875 0.874 -1.535 -1.06 +1.08", "Ge8 0.000 0.001 2.947 +2.60 +0.28", "Ge9 0.001 0.000 -2.947 +2.60 +0.28", "O10 -1.336 -3.040 0.000 -1.29 +0.33", "O11 -3.040 -1.336 0.000 -1.29 +0.33", "O12 1.337 3.040 0.000 -1.29 +0.33", "O13 3.040 1.337 0.000 -1.29 +0.33", "O14 1.352 -1.352 2.885 -1.29 +0.23", "O15 -1.351 1.352 -2.886 -1.29 +0.23", "O16 -1.352 1.352 2.886 -1.29 +0.23", "Ge17 -2.227 2.227 -1.468 +2.59 +0.32", "O18 -3.560 -3.560 -1.434 -1.29 +0.34", "O19 3.561 3.561 -1.434 -1.29 +0.34"]}, "primitive_cell_Å": ["0.0000 0.0000 2.8701", "4.4116 0.0000 0.0000", "0.0000 4.4116 0.0000"], "supercell_matrix": [[3, 0, 2], [-3, 2, 0], [-3, 0, 2]], "nearest_image_Å": 12.3}, "run_times": ["r²SCAN relaxation in VASP, with core levels and a triplet's single point (144 atoms): 921 s on 16 vCPUs (AMD EPYC).", "r²SCAN relaxation of the perfect cell in VASP, with core levels (144 atoms): 446 s on 16 vCPUs (AMD EPYC).", "r²SCAN single point in VASP, and its Bader charges in critic2, 2 runs (144 atoms): 391 to 471 s each on 16 vCPUs (AMD EPYC).", "r²SCAN single points without a core hole and with each, in VASP, from a semilocal warm-up, 3 runs (144 atoms): 334 to 972 s each on 16 vCPUs (Intel Xeon).", "HSE06 single point without a core hole, in VASP, from a semilocal warm-up, 2 runs (144 atoms): 1,291 to 1,753 s each on 16 vCPUs (AMD EPYC).", "HSE06 single point with a core hole, in VASP, from a semilocal warm-up, 4 runs (144 atoms): 765 to 1,858 s each on 16 vCPUs (AMD EPYC, Intel Xeon).", "PBEsol single points without a core hole and with each, in VASP, from a semilocal warm-up, 3 runs (144 atoms): 226 to 779 s each on 16 vCPUs (AMD EPYC).", "PBEsol single point without a core hole, in VASP, from a semilocal warm-up (144 atoms): 263 s on 16 vCPUs (AMD EPYC)."]}